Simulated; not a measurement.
{"formula": "Pd3Cu3Al2", "space_group": "Pmmm", "property": "optical response and colour of a metal", "method": {"name": "r²SCAN", "program": "dft", "known_error": "In our tests on 21 metals, its reflectance near 633 nm missed the measured one by 4 percentage points in the median, but by 19 to 28 in copper, TiN and AuAl₂, and in an earlier test by 38 in VN."}, "notes": ["The spectrum is that of independent particles, without local fields or spin–orbit coupling. The free electrons' damping isn't calculated, but taken as 0.1 eV. The transitions between bands are smeared by 0.1 eV, and their lifetimes, which would smooth peaks and dips, are left out.", "A reflectance is a flat surface's at normal incidence, and the colour is that of its mirror reflection in daylight. They and ε are means over polarisations. The film is free-standing and has that mean ε, and the sunlight is AM1.5G. The sphere is far smaller than the wavelength, and a value for a range is a mean over photon energy.", "r²SCAN puts the filled d bands of Cu too high, so any transitions from them begin too low, in a true metal by some tenths of an eV.", "The lowest plasmon is taken as the first energy at which ε₁ rises through zero with an ε₂ under 2, or under 5 if that zero is sharp. The strongest peak of energy loss can lie far higher. Over 8 eV ε₁ often grazes zero, so the plasmon can be many eV wide, and another zero could have counted. Its energy hasn't been tested against measurement."], "structure": {"cell": {"a": 3.827, "b": 3.905, "c": 7.099}, "sites": [["Pd", "1a", 0, 0, 0], ["Pd", "1c", 0, 0, 0.5], ["Pd", "1f", 0.5, 0.5, 0], ["Cu", "1h", 0.5, 0.5, 0.5], ["Cu", "2r", 0, 0.5, 0.2561], ["Al", "2s", 0.5, 0, 0.248]], "relaxed_in": "r²SCAN", "starting_structure": "a calculated one from the Alexandria database"}, "values": {"unscreened_plasma_energy_of_free_electrons_eV": 5.31, "least_unscreened_plasma_energy_over_polarisations_eV": 4.3, "polarisation_of_plasmon_and_onset": "along c", "lowest_plasmon_eV": 14.0, "interband_onset_eV": null, "reflectance_percent": {"450 nm": 54, "550 nm": 60, "633 nm": 63, "650 nm": 64}, "permittivity_at_633_nm": {"ε1": -8.9, "ε2": 17}, "interband_ε2": {"0.5 eV": 98, "0.75 eV": 59, "1 eV": 41, "1.25 eV": 26, "1.5 eV": 21, "2 eV": 16, "3 eV": 8.9, "5 eV": 5.8}, "plasmonic_quality_−ε1/ε2_at_633_nm": 0.53, "colour_CIELAB": {"L*": 82, "a*": -1, "b*": 6, "C*": 6}, "sunlight_absorbed_by_an_opaque_piece_percent": 33, "daylight_through_a_10_nm_film_percent": 28, "width_of_hyperbolic_range_eV": 0.0, "absorption_of_a_small_sphere_in_water_um2_per_um3": {"400 to 700 nm": 21, "700 to 1350 nm": 4.5}, "mean_interband_ε2_from_800_to_2500_nm": 45}, "ground_state": {"method": "r²SCAN", "program": "dft", "energy_above_hull_meV_per_atom": 48, "magnetic_order": "none"}, "notes_on_the_results": {"notes": ["The free electrons' plasma energy is 5.31 eV (5.4 along a, 4.3 along b and 6.0 along c). The plasmon is given for light polarised along c, where the crystal conducts best. That polarisation's ε₁ first rises through zero at 10.06 eV, but with an ε₂ of 2.4 that is too damped to count as a plasmon. With such a loss a zero counts only if its width is under a fifth of its energy, and this one's width is 7.97 eV. The lowest zero that is sharp, or has little loss, is the plasmon at 14.00 eV.", "Up to 8 eV, the mean ε₂ of the transitions between bands has a local peak of 100 at 0.5 eV. For light polarised along c, the ε₂ of the transitions between bands is already over 1 at 0.3 eV, the lowest energy that is looked at, so no onset is given. A clear window, in which it stays under 1 just above the plasmon, is looked for only where the plasmon lies under 5 eV.", "At 633 nm, by axis, ε is −6.4 + 16i along a, −5.4 + 18i along b and −15 + 16i along c. Depending on the polarisation, it reflects 59% along a, 59% along b and 72% along c, a contrast of 13 points.", "The absorption of a small sphere of it in water has no strong, clear peak between 0.5 and 5 eV, but rises to 69 μm² per μm³ by 5 eV. The sphere's plasmon needs ε₁ near −3.5 and a small ε₂.", "From 4.86 eV to 6.27 eV, ε₁ is negative for one polarisation and positive for another, and that is the widest of several such stretches. But to count as hyperbolic it has to be larger in size than ε₂ in both, and no such range is 0.05 eV wide. Within that stretch it comes nearest at 5.78 eV, where ε is −0.23 + 5.4i along a, 0.51 + 5.5i along b and −0.49 + 5.3i along c."]}, "run_times": {"this_property": ["r²SCAN single point with independent-particle optics (8 atoms, 576 k-points, 288-point k-mesh for the optics, 109 bands, k·p interpolation between the k-points): 2.0 min on 4 vCPUs (AMD EPYC)."]}}